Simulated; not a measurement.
{"formula": "Sr2HgBiP", "space_group": "P2_1/m", "property": "orbital make-up of the electronic states", "method": {"name": "r²SCAN+rVV10, with Löwdin's projections of the states", "program": "our DFT code", "known_error": "In our tests on 61 crystals, our DFT code and VASP agreed within 0.05 eV on a centre and 1 point on a share nine times in ten, but another choice of orbitals often changes a share by 10 to 60% of itself, and typically moves a centre by 0.1 eV, or by 0.3 for an early metal's d and 0.7 for a metal's p."}, "notes": ["Our DFT code projects the states on free atoms' orbitals, made orthogonal by Löwdin's method, and our own script averages over energy, so counts and shares are approximate.", "A shell's centre is the mean energy of the middle 80% of its filled states, over all its element's atoms, and its marks are the means around their 10% and 90% points. Its count includes its share of the bonds, so a formally empty shell has one too.", "Energies are from the Fermi level, and states are counted down to −17 eV. A shell may have gaps between its marks, so its centre is a mean and needn't be a level. Weight in a distant band can pull a mark far out, and the centre too.", "Densities of states are of both spins, and are converged to about 5%, except beside narrow peaks and in dips. Those at the Fermi level are averaged over about 0.1 eV, so beside a steep edge they take in its tail.", "The rest of the states lies in shells that aren't named, such as most elements' outer s, or in no orbital, as between the atoms. Most metals' empty p shells aren't projected on, so their neighbours' counts and shares take in part of that weight.", "The empty d shell of Sr is projected on for the shares, and not for the counts.", "The d shell of Sr is wide enough to take in part of the neighbours' states, so its weight at the Fermi level can be too high.", "These states are calculated without spin–orbit coupling, which would split Bi 6p and Hg 5d."], "caution": "The crystal's structure or ground state is in some doubt; see the notes after the results.", "structure": {"cell": {"a": 7.881, "b": 4.576, "c": 9.318, "beta": 106.24}, "sites": [["Sr", "2e", 0.1892, 0.25, 0.3948], ["Sr", "2e", 0.2196, 0.25, 0.9758], ["Hg", "2e", 0.5156, 0.25, 0.7376], ["Bi", "2e", 0.7154, 0.25, 0.3005], ["P", "2e", 0.8398, 0.25, 0.8223]], "relaxed_in": "r²SCAN+rVV10", "starting_structure": "a calculated one from the Alexandria database"}, "values": {"filled_shells": {"Hg 5d": {"electrons_per_atom": 9.9, "centre_eV": -8.02, "lower_mark_eV": -8.6, "upper_mark_eV": -7.8}, "Bi 6s": {"electrons_per_atom": 1.9, "centre_eV": -11.16, "lower_mark_eV": -11.6, "upper_mark_eV": -7.9}, "Bi 6p": {"electrons_per_atom": 4.6, "centre_eV": -2.23, "lower_mark_eV": -4.8, "upper_mark_eV": -1.2}, "P 3p": {"electrons_per_atom": 4.8, "centre_eV": -2.2, "lower_mark_eV": -4.3, "upper_mark_eV": -1.3}}, "states_at_the_fermi_level_per_eV_per_atom": 0.002, "mean_states_per_eV_per_atom_in_ranges_from_the_fermi_level": {"−1.5 to 0 eV": 0.29, "−0.3 to 0 eV": 0.006, "0 to 0.3 eV": 0.012, "0 to 1.5 eV": 0.43}, "shares_at_the_fermi_level_percent": {"Bi 6p": 42, "P 3p": 20, "Sr 4d": 7, "Bi 6s": 6, "Hg 5d": 3, "the rest": 23}, "states_at_the_fermi_level_per_eV_per_atom_of_its_element": {"Sr 4d": 0.0, "Hg 5d": 0.0, "Bi 6s": 0.0, "Bi 6p": 0.004, "P 3p": 0.002}}, "ground_state": {"method": "r²SCAN+rVV10", "program": "our DFT code", "energy_above_hull_meV_per_atom": 16, "magnetic_order": "none"}, "notes_on_the_results": {"notes": ["Within 1.5 eV of the Fermi level the density of states, per eV and atom and averaged over about 0.1 eV, is highest (1.36) at the lower end of that range. Within 1.5 eV of the Fermi level it is lowest (0.001) at +0.05 eV.", "The remaining notes are on the crystal's structure and ground state.", "The ground state's bands, in r²SCAN+rVV10, touch or overlap only slightly, and that functional can close a real gap."]}, "run_times": {"this_property": ["Our DFT code, r²SCAN+rVV10 single point with density of states, 2 runs (10 atoms, 160 k-points, 1,008-point k-mesh for the density of states): 28 to 71 s each on 16 vCPUs.", "Of these, the runs added for the analysis of the shells (methods run: r²SCAN+rVV10) used 19 vCPU-minutes.", "Of these, the runs added for the analysis of the Fermi level (methods run: r²SCAN+rVV10) used 7.5 vCPU-minutes.", "A calculation may also rest on runs that weren't added for it."]}}